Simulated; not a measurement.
{"formula": "Pr2TmCuS5", "space_group": "Cmc2_1", "property": "refractive index and optical absorption", "method": {"name": "r²SCAN by independent particles, moved to HSE06's gap, without excitons, local fields, phonons or spin–orbit coupling", "program": "our DFT code", "known_error": "We have no test with 4f electrons held in the core, and in our tests on 54 other crystals with direct gaps over 1.2 eV, it missed the refractive index measured below the gap by 3% on average."}, "notes": ["The 4f electrons of Pr and Tm are held in the core, so every transition from or to them is missing, and the real crystal can absorb light below these onsets.", "The onsets share the error of HSE06's gap. In our tests on 80 compounds of Cu or Ag, HSE06 missed the measured gap by 0.35 eV on average, and was usually too narrow.", "Coordinates of k are in the reciprocal axes of the conventional cell.", "The remaining notes are on the crystal's structure and ground state.", "Pr and Tm are calculated as trivalent, with their 4f electrons held in the core, so those moments and levels are left out. Their PAW files are pslibrary's, regenerated with an added f projector that was set by agreement with VASP.", "Tm's empty 4f level may really lie below the conduction band, and narrow the gap.", "r²SCAN puts Cu's and Ag's filled d levels too high, so such a compound's gap is typically 0.6 to 1.1 eV too narrow, and can close."], "caution": "Some of these results are doubtful; see the notes after them.", "structure": {"cell": {"a": 3.924, "b": 16.825, "c": 11.685}, "sites": [["Pr", "4a", 0, 0.1091, 0], ["Pr", "4a", 0, 0.1234, 0.3758], ["Tm", "4a", 0, 0.1946, 0.6762], ["Cu", "4a", 0, 0.4428, 0.2326], ["S", "4a", 0, 0.0439, 0.6311], ["S", "4a", 0, 0.2891, 0.018], ["S", "4a", 0, 0.3118, 0.3333], ["S", "4a", 0, 0.3548, 0.6845], ["S", "4a", 0, 0.4988, 0.907]], "relaxed_in": "r²SCAN", "starting_structure": "a calculated one from the Alexandria database"}, "values": {"refractive_index_at_long_wavelengths": 2.85, "electronic_permittivity": 8.13, "refractive_index_at_589_nm": 2.73, "refractive_index_at_589_nm_by_polarisation": {"along a": 2.63, "along b": 2.94, "along c": 2.61}, "birefringence_at_long_wavelengths": 0.084, "birefringence_at_589_nm": 0.326, "abbe_number": null, "onset_of_direct_absorption_at_1_per_μm_eV": 1.35, "onset_above_band_gap_eV": 0.39, "onset_of_direct_absorption_at_10_per_μm_eV": 1.52, "direct_absorption_at_589_nm_per_μm": 6.3, "efficiency_of_an_ideal_solar_cell_0.5_μm_thick_by_direct_absorption_percent": 23.5}, "ground_state": {"method": "r²SCAN", "program": "our DFT code", "energy_above_hull_meV_per_atom": 4, "magnetic_order_without_4f_moments": "none"}, "notes_on_the_results": {"notes": ["Every transition is moved up by 0.49 eV, which makes the least direct gap 1.05 eV, as in HSE06. The band gap in HSE06 is 0.95 eV, and without phonons nothing is absorbed between the two.", "The transition across r²SCAN's least direct gap, at a point near k = (0, 0.56, 0), is weak: its Kane energy 2|p|²/m is 0.02 eV, as a mean over polarisations (0.06 along a, 0.00 along b and 0.00 along c). The first transition at that point whose mean Kane energy is 1 eV or more lies 2.70 eV higher.", "Some polarisation reaches 1 per μm at 1.07 eV, and at 1.47 eV all of them do, a spread of 0.40 eV. By axis, it is first reached at 1.07 eV along a, 1.47 eV along b and 1.25 eV along c. In between, the strongest absorption falls back to 1.0 per μm, at 1.23 eV.", "Up to 8 eV, the mean ε₂, smoothed by 0.1 eV, has peaks of 4.1 at 1.6 eV and 10 at 6.2 eV.", "Light of 589 nm lies above the direct gap, so the index there is the real part of a complex one, which we haven't tested and which can change fast with the wavelength. The mean index rises by 0.1435 from 656 to 486 nm, for an Abbe number of 12.1, which doesn't count, since the crystal absorbs at or near those wavelengths.", "Sunlight (AM1.5G) offers 50.8 mA/cm² above the band gap of 0.95 eV, of which a film 500 nm thick on a mirror, with no reflection at its front, absorbs 38.7 by direct transitions. With only the radiative loss of a perfect absorber with that gap, a film's efficiency would be 23.5%."]}, "run_times": {"this_property": ["Our DFT code, HSE06 single point with band energies (18 atoms, 81 k-points, bands at 4 k-points): 7.7 min on 32 vCPUs (Intel Xeon).", "Our DFT code, HSE06 single point (18 atoms, 81 k-points): 2.8 min on 32 vCPUs (Intel Xeon).", "Our DFT code, r²SCAN single point with independent-particle optics (18 atoms, 120 k-points, 60-point k-mesh for the optics, 185 bands, k·p interpolation between the k-points): 4.2 min on 4 vCPUs (Intel Xeon).", "Our DFT code, r²SCAN single point with independent-particle optics (18 atoms, 120 k-points, 1 k-point for the optics, 56 empty bands): 2.4 min on 4 vCPUs (Intel Xeon).", "Together these used 6.0 vCPU-hours."]}}